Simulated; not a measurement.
{"material": "amorphous Ge₃₂As₂₈Se₄₀", "nominal_atomic_percent": {"As": 28.0, "Ge": 32.0, "Se": 40.0}, "how_its_cells_were_made": "A learned potential (a NEP) cooled 6 melts of about 100 atoms (starting temperature 1200 K) at 0.7 K/ps, under 0.3 GPa, and another, PET-MAD, annealed them. VASP, in r²SCAN+rVV10 without spin, then relaxed each glass's atoms and volume at 0 K. The melts were cooled under a load, which was chosen to bring six trial glasses near their measured densities. So fast a quench leaves more disorder than a real glass has, and the composition may really crystallise or unmix.", "cells": 6, "density": {"method": "The volume that VASP's r²SCAN+rVV10 gave after the learned potential's quench.", "known_error": "It was about 4% under the measured density in 32 chalcogenide glasses and films.", "g_per_cm3": 4.62}, "thermal_conductivity": {"method": "Calculated by the harmonic theory of Allen and Feldman, in r²SCAN+rVV10 without spin, by our plane-wave PAW DFT code. That relaxed each cell's atoms again at its volume, to 0.003 eV/Å, and found its force constants by perturbation theory, at 300 eV and Γ. They were interpolated to 4×4×4 wavevectors, with the long-ranged forces of the Born charges. A mode's diffusivity sums its couplings to the others by the heat flux, and we gave that sum's delta function a Gaussian's standard deviation of 0.43 to 0.44 meV, which is four spacings of the lower half of the modes. The modes have Bose–Einstein statistics, and the structure is frozen at every temperature. Anharmonicity, the long free paths of sound waves, any electrons' heat and a film's interfaces are left out.", "known_error": "It usually reads low, and it failed its check on changes. For about 35 chalcogenide glasses and films at room temperature, it gave a median of about 0.75 of the measured value, and 0.6 to 1.15 for eight in ten. Most bulk selenides read about 0.7, as did Ge₂Sb₂Te₅, the best-measured film, while one laboratory's films and two Te-rich glasses mostly read high. It followed the changes among bulk Ge–Ga–Se glasses, but among like tellurides it did worse than assuming none. Other temperatures are unchecked, and many such glasses soften or crystallise below 600 K.", "numerical_tests": "In tests on about ten chalcogenide cells, another k-point moved the value at 300 K by up to 4%, and the recommended 500 eV by about 1% at most. Leaving out the Born charges' forces lowered it by 2 to 6%. VASP's force constants, with our own sum, gave 7% more in one cell. Twice the atoms moved GeSe₂'s by −1 ± 3%.", "at_300_k_w_per_m_k": 0.177, "its_standard_error_over_the_cells": 0.005, "by_cell_at_300_k_w_per_m_k": {"1": 0.185, "2": 0.18, "3": 0.172, "4": 0.181, "5": 0.156, "6": 0.188}, "thermal_diffusivity_at_300_k_mm2_per_s": 0.123, "by_temperature_w_per_m_k": {"100 K": 0.156, "150 K": 0.168, "200 K": 0.173, "250 K": 0.175, "300 K": 0.177, "400 K": 0.178, "500 K": 0.179, "600 K": 0.18}}, "minimum_thermal_conductivity": {"method": "Cahill and Pohl's formula, for comparison, with the speeds of sound from Voigt's averages of VASP's r²SCAN+rVV10 elastic constants. For those a learned potential proposed how the ions follow a strain.", "known_error": "It reads high. For about 35 chalcogenides, the value at 300 K was a median 1.3 times the measured one, and 1.1 to 2.1 for eight in ten. Such cells' Young's moduli average about 14% under the measured ones, so the speeds are probably a little low.", "longitudinal_and_transverse_speeds_km_per_s": [2.7, 1.5], "at_300_k_w_per_m_k": 0.34, "at_high_temperature_w_per_m_k": 0.35}, "thermodynamics": {"method": "Our harmonic sums over the same r²SCAN+rVV10 modes of our DFT code, at constant volume.", "known_error": "They weren't checked against measurements. They leave out anharmonicity, expansion, the glass transition and the configurational entropy.", "heat_capacity_j_per_g_k": {"100 K": 0.22, "150 K": 0.268, "200 K": 0.291, "250 K": 0.304, "300 K": 0.311, "400 K": 0.319, "500 K": 0.322, "600 K": 0.324}, "vibrational_entropy_at_300_k_j_per_k_and_mole_of_atoms": 38.6, "zero_point_energy_mev_per_atom": 28.4}, "vibrations": {"method": "Our sums over the same harmonic r²SCAN+rVV10 modes and Allen–Feldman diffusivities of our DFT code, with the cells pooled. A participation ratio is 1 where all atoms share a mode's energy equally.", "known_error": "They weren't checked against measurements. In four cells of various glasses, VASP's wavenumbers agreed within about 5 cm⁻¹ (root mean square). So small a cell describes the lowest band poorly, and overstates a localised mode's participation ratio.", "columns": ["per cent of the modes", "their mean diffusivity in mm²/s", "per cent of the conductivity at 300 K", "their mean participation ratio at Γ", "per cent of the infrared intensity at Γ, by the Born charges of every cell"], "by_wavenumber_per_cm": {"0 to 20": [1.1, 0.733, 7.2, 0.27, 0.1], "20 to 40": [6.1, 0.359, 18.7, 0.46, 1.0], "40 to 60": [9.1, 0.254, 19.8, 0.45, 1.8], "60 to 80": [10.5, 0.194, 17.3, 0.47, 3.0], "80 to 100": [10.3, 0.154, 13.5, 0.48, 3.9], "100 to 120": [8.3, 0.116, 8.1, 0.45, 3.3], "120 to 140": [6.0, 0.08, 4.0, 0.36, 3.8], "140 to 160": [3.0, 0.037, 0.9, 0.17, 3.3], "160 to 180": [3.6, 0.035, 1.0, 0.15, 5.2], "180 to 200": [5.8, 0.033, 1.5, 0.17, 9.4], "200 to 220": [6.3, 0.024, 1.2, 0.16, 9.9], "220 to 240": [7.7, 0.028, 1.7, 0.17, 15.5], "240 to 260": [8.1, 0.035, 2.1, 0.21, 17.0], "260 to 280": [7.3, 0.033, 1.8, 0.17, 11.4], "280 to 300": [4.9, 0.023, 0.8, 0.12, 7.6], "300 to 320": [1.7, 0.01, 0.1, 0.05, 3.7]}}, "dielectric_response": {"method": "Perturbation theory in r²SCAN+rVV10 by our DFT code, on one shifted k-point, with the ions' part from the harmonic modes at Γ. One soft mode can dominate that part in a cell, so these are medians over every cell.", "known_error": "These weren't checked against measurements, and defect levels in a quenched cell's gap can inflate them. In 99 chalcogenide cells the electronic constant was a median 6% above that of a method in VASP, and the static one 9%. In cells 1, 2, 3, 4 and 6, the program warned that the k-points may be too few for this response.", "electronic_dielectric_constant": 10.2, "static_dielectric_constant": 15.1, "mean_born_charges_e": {"As": -0.05, "Ge": 2.1, "Se": -1.66}}, "run_times": ["r²SCAN+rVV10 relaxation, perturbation theory with a field and Allen–Feldman sums in our DFT code, 6 runs (100 atoms): 885 to 1,007 s each on 16 vCPUs (AMD EPYC)."]}